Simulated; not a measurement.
{"title": "Later ligand exchange, on amorphous SiO₂ with 4.1 OH per nm²: first Si₂Cl₆ binds at O–H and loses Cl as HCl; then the grafted group loses Cl as HCl to another O–H; and in this step the grafted group loses Cl as HCl to another O–H", "sort": "later ligand exchange", "process": "Steps of this sort occur in a precursor's half-cycle of atomic layer deposition. These molecules and this surface are one of many combinations that were calculated for comparison, and need not be a working process.", "equation": "O–H* + (O)₂Si(SiCl₃)Cl* → (O)₃Si(SiCl₃)* + HCl", "notation": "A star marks what is bound to the surface. The atoms before a grafted atom count the surface's hydrogens that its ligands have taken, and it may be bonded to more. SiCl₃ is trichlorosilyl.", "surface": "amorphous SiO₂ with 4.1 OH per nm², carrying the product of O–H* + Si₂Cl₆ → O–Si(SiCl₃)Cl₂* + HCl, and then of O–H* + O–Si(SiCl₃)Cl₂* → (O)₂Si(SiCl₃)Cl* + HCl. Its Si atom is bonded to two O of the face's own", "molecules": ["Si₂Cl₆, hexachlorodisilane (HCDS)", "HCl, hydrogen chloride"], "series": [{"series": "on several surfaces: first Si₂Cl₆ binds at X–H and loses Cl as HCl; then the grafted group loses Cl as HCl to another X–H; and in this step the grafted group loses Cl as HCl to another X–H", "what_changes": "the surface", "here": "amorphous SiO₂ with 4.1 OH per nm²"}, {"series": "on amorphous SiO₂ with 4.1 OH per nm²: first a precursor of Si binds at O–H and loses Cl as HCl; then the grafted group loses Cl as HCl to another O–H; and in this step the grafted group loses Cl as HCl to another O–H", "what_changes": "the rest of the precursor", "here": "Si₂Cl₆"}, {"series": "on amorphous SiO₂ with 4.1 OH per nm²: Si₂Cl₆ loses one Cl after another, the first as it arrives from the gas", "what_changes": "the number of ligands already lost", "here": 2}], "method": {"slab": "The slab was cut from a glass that the learned potential PET-MAD-S 1.6 quenched from the melt, and that r²SCAN+rVV10 relaxed to zero stress. Its lower part is held, and the cut bonds there are capped with H or OH. That potential chose which silanols to condense, and annealed the top, and r²SCAN+rVV10 then chose among several forms. This is one patch of 1.5 nm² of one glass, whose sites differ from each other and from other patches'. It has strained small rings, and hollows about 5 Å deep. The first exchange was kept to silanols with another Si's within 3.2 Å, so that a second is in reach. For this record DFT relaxed all but the 34 held atoms of the slab's 105 (Si₃₁H₁₀O₆₀Cl₄), in a periodic cell of 12.05 by 12.04 Å at 91° (1.45 nm²) that is 27.5 Å high.", "dft": "Plane-wave PAW DFT in our DFT code, with a cutoff of 540 eV (around which the plane waves fade out), the Γ point alone, Gaussian smearing of 0.01 eV and a dipole correction. Each gas is one molecule in a box, at the same cutoff. Structures were converged on r²SCAN+rVV10's own forces, to 0.03 eV/Å unless a doubt says otherwise, by our optimiser, in which a learned potential only chooses the next point. Each energy is then a single point with a search for lower electronic states, magnetic ones included. The values in HSE06-D3(BJ), rev-vdW-DF2, RPBE and ωB97M-V are such single points on r²SCAN+rVV10's structures, and not those methods' own minima or saddles. RPBE has no dispersion term, so can put a state that dispersion binds, as it does a large adsorbed molecule, far too high.", "search": "Paths were searched with the potential PET-MAD (PET-MAD-S 1.6, learned from r²SCAN without spin), with D3(BJ) added. From 1 choice of reacting atoms it relaxed 200 poses with the bonds half made, tried to climb from 12 of them to saddles, and drove the bonds from 20 other starts, and found 31 paths, repeats included. A second learned potential made 127 further searches for saddles. 3 of the lowest paths were then tried in DFT. The record gives one that runs downhill from the gas if there is one, and otherwise the lowest, preferring those without side reactions. Each saddle has a negative curvature in DFT, and was followed down on both sides. A lower path, or another reaction altogether, may exist.", "clusters": "A value “on a cluster” is the slab's in ωB97M-V, plus the named method's less ωB97M-V's on H9ClO3Si3, which is cut from each structure around the reacting atoms, with H on its 8 cut bonds. A gas is its own cluster. Those runs are our DFT code's, all-electron and scalar-relativistic, with the functionals in x2c-TZVPPall with added diffuse functions, and with no counterpoise correction. CCSD(T) is on restricted Hartree–Fock orbitals, with a frozen core and frozen natural orbitals, in x2c-TZVPPall, and MP2 adds the step to x2c-QZVPPall with diffuse functions, without extrapolating. Whatever the cluster leaves out, such as most of a molecule's binding by dispersion, stays the hybrid's. As a test of the cut, the change from r²SCAN+rVV10 to ωB97M-V in the barrier differs by 0.01 eV between cluster and slab, or 0% of that value.", "zero_point_terms": "They are harmonic, from the vibrations of 8 atoms at and around the reacting bonds, with all the others held. Each is for r²SCAN+rVV10's own states, and needn't suit a method whose value is between others.", "warnings": "The optimiser's points go through the program's interface for dynamics, which can warn of a trajectory's energy whenever the search jumps to an unrelated structure. A real change of electronic state at a given structure shows against its single point, and is then listed as a doubt."}, "known_errors": ["This sort of step missed our check against measurements. Against 4 measured apparent activation energies, of silanes with silica's OH and of water with Al–CH₃, with zero-point terms added, r²SCAN+rVV10 was off by 0.27 eV on average (31% of their mean size), and too low in 2. On the same structures the error was 0.26 eV (30%) in HSE06-D3(BJ), 0.28 eV (33%) in rev-vdW-DF2, 0.48 eV (56%) in RPBE. Of 5 differences over 0.3 eV between those cases, r²SCAN+rVV10 had the right sign in 3, and was off by 0.45 eV (55%) on average. One reference was measured in supercritical CO₂, and one is our slope through two measured rates. No barrier of a metal precursor, or on a nitride, was checked. As a rough test of energies, one molecule's ligand exchanges in r²SCAN+rVV10 released this share of a whole cycle's measured heat, which includes the film's condensation: 72% for Al₂O₃.", "In 97 random steps of this kind, searched with one potential, a second search with twice the tries found a path more than 0.1 eV lower, or one with no barrier, in 16, where barriers averaged 0.9 eV. Three slower ones hadn't ended, and neither search can find a mechanism that wasn't among its routes.", "On our structures, mostly of non-metals, VASP's single points repeated 133 of r²SCAN+rVV10's barriers to 0.008 eV on average (1% of their mean size), and 159 reaction energies to 0.012 eV (1%). A finer k-mesh moved such values by under 0.01 eV on average (under 1%), and by 0.17 eV at most.", "Energies are electronic ones, extrapolated to no smearing, with no zero-point, thermal or entropy terms and no spin–orbit coupling. They hold for this slab and coverage, and the slab's size wasn't varied for this case."], "doubts": ["Some of these results are doubtful; see the notes after them."], "reacting_bonds": {"site_and_mechanism": "at an OH bonded to one Si, with that group's own hydrogen", "bonds_to_form": ["H98–Cl105", "Si100–O97"], "bonds_to_break": ["O97–H98", "Si100–Cl105"]}, "outcome": "One saddle was found on the path.", "values": [{"quantity": "barrier", "definition": "The energy of the saddle less that of the surface before the step.", "eV": {"r²SCAN+rVV10": 2.76, "CCSD(T) on a cluster": 2.92, "HSE06-D3(BJ)": 2.96, "rev-vdW-DF2": 2.65, "RPBE": 2.72, "ωB97M-V": 2.84}, "agreement": "The slab's 4 methods with dispersion span 0.31 eV, or 11% of r²SCAN+rVV10's value.", "zero_point_term_to_add_eV": {"r²SCAN+rVV10": -0.08}}, {"quantity": "reverse barrier", "definition": "The energy of the saddle less that of the path's end.", "eV": {"r²SCAN+rVV10": 0.91, "CCSD(T) on a cluster": 1.14, "HSE06-D3(BJ)": 0.96, "rev-vdW-DF2": 0.86, "RPBE": 0.93, "ωB97M-V": 1.01}, "agreement": "The slab's 4 methods with dispersion span 0.15 eV, or 16% of r²SCAN+rVV10's value.", "zero_point_term_to_add_eV": {"r²SCAN+rVV10": 0.02}}, {"quantity": "reaction energy", "definition": "The energy of the products apart less that of the surface before the step. It's negative where the step releases energy. The surface after was relaxed from this path's end, and may not be in its lowest form.", "eV": {"r²SCAN+rVV10": 2.09, "CCSD(T) on a cluster": 2.0, "HSE06-D3(BJ)": 2.24, "rev-vdW-DF2": 2.01, "RPBE": 1.74, "ωB97M-V": 2.06}, "agreement": "The slab's 4 methods with dispersion agree on the sign, and span 0.23 eV, or 11% of r²SCAN+rVV10's value. RPBE, without dispersion, has the same sign as r²SCAN+rVV10.", "zero_point_term_to_add_eV": {"r²SCAN+rVV10": -0.14}}, {"quantity": "reaction energy before anything leaves", "definition": "The energy of the path's end less that of the surface before the step.", "eV": {"r²SCAN+rVV10": 1.85, "CCSD(T) on a cluster": 1.78, "HSE06-D3(BJ)": 2.0, "rev-vdW-DF2": 1.79, "RPBE": 1.78, "ωB97M-V": 1.83}, "agreement": "The slab's 4 methods with dispersion agree on the sign, and span 0.21 eV, or 11% of r²SCAN+rVV10's value. RPBE, without dispersion, has the same sign as r²SCAN+rVV10.", "zero_point_term_to_add_eV": {"r²SCAN+rVV10": -0.1}}, {"quantity": "desorption energy of what leaves", "definition": "The energy of the products apart less that of the path's end. It includes the surface's relaxation afterwards, and no barrier to it was searched for.", "eV": {"r²SCAN+rVV10": 0.23, "CCSD(T) on a cluster": 0.22, "HSE06-D3(BJ)": 0.24, "rev-vdW-DF2": 0.21, "RPBE": -0.05, "ωB97M-V": 0.23}, "agreement": "The slab's 4 methods with dispersion agree on the sign, and span 0.03 eV, or 13% of r²SCAN+rVV10's value. RPBE, without dispersion, has the opposite sign to r²SCAN+rVV10.", "zero_point_term_to_add_eV": {"r²SCAN+rVV10": -0.04}}], "rate_constants": {"about": "log₁₀ of rates in s⁻¹ over one saddle at one site, by harmonic transition-state theory. Each takes its method's energies, and r²SCAN+rVV10's quantum vibrations of the atoms that the zero-point terms cover, with those under 50 cm⁻¹ raised to that. The spread is that of the methods with dispersion. It isn't the whole error, since tunnelling, other paths, anharmonic motion and the other atoms' entropy are left out. None is given where a barrier is too low for the theory, or from a molecule that the method binds by under 3kT. They haven't been checked against measurements, and aren't rates of growth or etching.", "tables": [{"of": "From the surface before the step over the saddle.", "rates": [{"celsius": 100, "log10_per_second": {"r²SCAN+rVV10": -24.1, "CCSD(T) on a cluster": -26.2, "HSE06-D3(BJ)": -26.8, "rev-vdW-DF2": -22.6, "RPBE": -23.5, "ωB97M-V": -25.1}, "spread_in_decades": 4.2}, {"celsius": 200, "log10_per_second": {"r²SCAN+rVV10": -16.4, "CCSD(T) on a cluster": -18.1, "HSE06-D3(BJ)": -18.5, "rev-vdW-DF2": -15.2, "RPBE": -16.0, "ωB97M-V": -17.2}, "spread_in_decades": 3.3}, {"celsius": 300, "log10_per_second": {"r²SCAN+rVV10": -11.4, "CCSD(T) on a cluster": -12.8, "HSE06-D3(BJ)": -13.2, "rev-vdW-DF2": -10.5, "RPBE": -11.1, "ωB97M-V": -12.1}, "spread_in_decades": 2.7}, {"celsius": 400, "log10_per_second": {"r²SCAN+rVV10": -7.9, "CCSD(T) on a cluster": -9.1, "HSE06-D3(BJ)": -9.4, "rev-vdW-DF2": -7.1, "RPBE": -7.6, "ωB97M-V": -8.5}, "spread_in_decades": 2.3}]}, {"of": "Backwards from the path's end over the saddle. The molecule can desorb instead, so this doesn't rank gases by how readily they react.", "rates": [{"celsius": 100, "log10_per_second": {"r²SCAN+rVV10": -1.0, "CCSD(T) on a cluster": -4.2, "HSE06-D3(BJ)": -1.7, "rev-vdW-DF2": -0.4, "RPBE": null, "ωB97M-V": -2.4}, "spread_in_decades": 3.8}, {"celsius": 200, "log10_per_second": {"r²SCAN+rVV10": 1.5, "CCSD(T) on a cluster": -0.9, "HSE06-D3(BJ)": 1.0, "rev-vdW-DF2": 2.0, "RPBE": null, "ωB97M-V": 0.4}, "spread_in_decades": 2.9}, {"celsius": 300, "log10_per_second": {"r²SCAN+rVV10": 3.2, "CCSD(T) on a cluster": 1.2, "HSE06-D3(BJ)": 2.8, "rev-vdW-DF2": 3.6, "RPBE": null, "ωB97M-V": 2.3}, "spread_in_decades": 2.4}, {"celsius": 400, "log10_per_second": {"r²SCAN+rVV10": 4.4, "CCSD(T) on a cluster": 2.6, "HSE06-D3(BJ)": 4.0, "rev-vdW-DF2": null, "RPBE": null, "ωB97M-V": 3.6}}]}]}, "notes": ["A separate search over sites and conformers found no product of this equation alone that lies more than 0.05 eV below this path's."], "states": {"about": "All of these are r²SCAN+rVV10's, unless a key names another method. An atom's number is its place in the cell, and a bonded neighbour is any atom within about 1.3 times the sum of the covalent radii, which at a saddle can be a mere contact. Energies count from the surface before the step, with any arriving gas far away. An imaginary wavenumber is from DFT's curvature along a direction that the optimiser's model gave, so its size is a lower limit. Stiff vibrations are the harmonic ones above 1300 cm⁻¹, of the atoms around the reacting bonds alone. Bader's charges are left out where their basins were doubtful, and on a slab with covalent bonds between like atoms, where their signs can mislead. Löwdin's are on another scale, and are too positive by the electrons that their orbitals miss, as their mean shows. A slab's gap and edges are those of the whole thin slab at its k-points, surface states and underside included, so they aren't the material's own. Where a molecule has no bound empty level, its LUMO is a state of its box. The dipole is the whole cell's, and is positive where its positive end is on top.", "in_order": [{"state": "the surface before the step", "is": "a minimum", "energy_eV": 0.0, "lengths_Å": {"H98–Cl105": 4.39, "Si100–O97": 4.66, "O97–H98": 0.97, "Si100–Cl105": 2.04}, "stiff_vibrations_per_cm": [3552], "bonded_neighbours_Å": {"O97": "H98 0.97, Si74 1.60", "H98": "O97 0.97", "Si100": "O99 1.64, O92 1.64, Cl105 2.04, Si102 2.34", "Cl105": "Si100 2.04"}, "loewdin_charges_e": {"O97": -0.77, "H98": 0.42, "Si100": 1.31, "Cl105": -0.23, "mean of all atoms": 0.07}, "gap_eV": {"r²SCAN+rVV10": 5.68, "HSE06-D3(BJ)": 6.48}, "band_edges_from_the_vacuum_eV": {"r²SCAN+rVV10": {"highest_filled": -7.73, "lowest_empty": -2.05}, "HSE06-D3(BJ)": {"highest_filled": -8.29, "lowest_empty": -1.81}}, "dipole_e_Å": -0.5}, {"state": "the path's start", "is": "a minimum", "energy_eV": 0.01, "lengths_Å": {"H98–Cl105": 3.95, "Si100–O97": 4.53, "O97–H98": 0.97, "Si100–Cl105": 2.04}}, {"state": "the saddle", "is": "a saddle", "energy_eV": 2.76, "lengths_Å": {"H98–Cl105": 1.78, "Si100–O97": 1.98, "O97–H98": 1.05, "Si100–Cl105": 2.8}, "angles_deg": {"O97–H98–Cl105": 143, "Si100–Cl105–H98": 56, "H98–O97–Si100": 95, "Cl105–Si100–O97": 66}, "imaginary_wavenumber_per_cm": 98, "stiff_vibrations_per_cm": [2289], "bonded_neighbours_Å": {"O97": "H98 1.05, Si74 1.72, Si100 1.98", "H98": "O97 1.05", "Si100": "O99 1.64, O92 1.65, O97 1.98, Si102 2.33", "Cl105": "none"}, "loewdin_charges_e": {"O97": -0.7, "H98": 0.36, "Si100": 1.37, "Cl105": -0.45, "mean of all atoms": 0.07}, "gap_eV": {"r²SCAN+rVV10": 4.68, "HSE06-D3(BJ)": 5.44}, "dipole_e_Å": -0.84}, {"state": "the path's end", "is": "a minimum", "energy_eV": 1.85, "lengths_Å": {"H98–Cl105": 1.29, "Si100–O97": 1.68, "O97–H98": 3.12, "Si100–Cl105": 4.62}, "stiff_vibrations_per_cm": [2836], "bonded_neighbours_Å": {"O97": "Si74 1.66, Si100 1.68", "H98": "Cl105 1.29", "Si100": "O92 1.66, O99 1.66, O97 1.68, Si102 2.32", "Cl105": "H98 1.29"}, "loewdin_charges_e": {"O97": -0.81, "H98": 0.26, "Si100": 1.46, "Cl105": -0.17, "mean of all atoms": 0.07}, "gap_eV": {"r²SCAN+rVV10": 5.73, "HSE06-D3(BJ)": 6.55}, "dipole_e_Å": -0.49}, {"state": "the surface after the step", "is": "a minimum", "lengths_Å": {"Si100–O97": 1.7}, "bonded_neighbours_Å": {"O97": "Si74 1.66, Si100 1.70", "Si100": "O92 1.65, O99 1.66, O97 1.70, Si102 2.32"}, "loewdin_charges_e": {"O97": -0.81, "Si100": 1.45, "mean of all atoms": 0.07}, "gap_eV": {"r²SCAN+rVV10": 5.67, "HSE06-D3(BJ)": 6.49}, "band_edges_from_the_vacuum_eV": {"r²SCAN+rVV10": {"highest_filled": -7.97, "lowest_empty": -2.3}, "HSE06-D3(BJ)": {"highest_filled": -8.57, "lowest_empty": -2.08}}, "dipole_e_Å": -0.62}, {"state": "the leaving gas", "is": "a molecule of HCl", "lengths_Å": {"H98–Cl105": 1.28}, "stiff_vibrations_per_cm": [2973], "bonded_neighbours_Å": {"H98": "Cl105 1.28", "Cl105": "H98 1.28"}, "bader_charges_e": {"H98": 0.29, "Cl105": -0.29}, "loewdin_charges_e": {"H98": 0.28, "Cl105": -0.19, "mean of all atoms": 0.05}, "homo_lumo_gap_eV": {"r²SCAN+rVV10": 7.78, "HSE06-D3(BJ)": 8.29}}]}, "structures": {"about": "Positions in Å of the reacting groups and the atoms that hold them, with the vacuum along +z. The slab is periodic in its plane, so two bonded atoms may be printed a cell apart. The minima and saddles are r²SCAN+rVV10's.", "the path's start": "Si74 7.36 2.03 14.86; O92 11.26 1.78 15.70; O97 7.28 3.05 16.09; H98 7.21 4.01 15.89; O99 11.90 4.53 15.39; Si100 11.80 3.19 16.33; Si102 13.99 2.83 17.03; Cl105 10.59 3.65 17.91", "the saddle": "Si74 7.70 1.92 14.75; O92 10.91 1.69 15.75; O97 8.58 2.94 15.81; H98 8.21 3.66 16.48; O99 11.25 4.43 15.59; Si100 10.48 3.18 16.34; Si102 11.18 2.94 18.54; Cl105 8.69 4.76 17.80", "the path's end": "Si74 7.71 2.00 14.72; O92 10.87 1.72 15.78; O97 8.63 3.09 15.57; H98 6.70 4.29 17.71; O99 11.18 4.44 15.50; Si100 10.23 3.21 16.08; Si102 10.02 3.51 18.37; Cl105 5.74 3.64 17.13"}, "notes_on_the_results": {"doubts": ["The step draws O99 and O97, which are to hold Si100, from 4.9 to 2.9 Å apart. Its energies include any strain of that, and may be far lower at a closer pair."]}, "run_times": ["search for the lowest product with the learned potential PET-MAD and D3(BJ), 3 runs (105 to 109 atoms): 424 to 828 s each on 16 vCPUs (AMD EPYC, Intel Xeon).", "first guesses at the step's saddles with the learned potential PET-MAD and D3(BJ), 3 runs (105 to 109 atoms): 546 to 748 s each on 16 vCPUs (AMD EPYC, Intel Xeon).", "relaxations with a learned potential, and not DFT, 3 runs (103 to 107 atoms): 9 to 55 s each on one shared H100.", "checks of the proposed structures with the learned potential PET-MAD and D3(BJ), 4 runs (105 to 109 atoms): 30 to 130 s each on 8 vCPUs (AMD EPYC, Intel Xeon).", "r²SCAN+rVV10 relaxation in our DFT code, with the learned potential PET-MAD choosing the steps, 16 runs (101 to 107 atoms): 40 to 214 s each on 16 vCPUs (AMD EPYC, Intel Xeon, Intel Xeon 6975P-C).", "r²SCAN+rVV10 single point in our DFT code, with a search for lower electronic states, 19 runs (101 to 107 atoms): 40 to 166 s each on 16 vCPUs (AMD EPYC, Intel Xeon).", "r²SCAN+rVV10 relaxation of a molecule in our DFT code, with the learned potential PET-MAD choosing the steps, 2 runs (2 to 8 atoms): 18 to 22 s each on 8 vCPUs (AMD EPYC, Intel Xeon).", "r²SCAN+rVV10 single point of a molecule in our DFT code, with a search for lower electronic states, 2 runs (2 to 8 atoms): 25 to 32 s each on 8 vCPUs (AMD EPYC).", "search for the step's paths with the learned potential PET-MAD and D3(BJ) (105 atoms): 4,211 s on 16 vCPUs (AMD EPYC).", "searches for saddles and their ends with a learned potential, and not DFT, 3 runs (105 atoms): 12 to 147 s each on one shared H100.", "turning groups about their bonds, with no energies: 2 s on 4 vCPUs (Intel Xeon).", "r²SCAN+rVV10 search for saddles and their ends in our DFT code, with the learned potential PET-MAD choosing the steps (105 atoms): 1,395 s on 16 vCPUs (Intel Xeon).", "rev-vdW-DF2 single point of a molecule in our DFT code, with a search for lower electronic states (2 atoms): 36 s on 8 vCPUs (AMD EPYC).", "RPBE single point of a molecule in our DFT code, with a search for lower electronic states (2 atoms): 16 s on 8 vCPUs (AMD EPYC).", "HSE06-D3(BJ) single point of a molecule in our DFT code, with a search for lower electronic states (2 atoms): 12 s on 8 vCPUs (AMD EPYC).", "ωB97M-V single point of a molecule in our DFT code, with a search for lower electronic states (2 atoms): 49 s on 8 vCPUs (AMD EPYC).", "rev-vdW-DF2 single point in our DFT code, with a search for lower electronic states (105 atoms): 31 s on 16 vCPUs (AMD EPYC).", "RPBE single point in our DFT code, with a search for lower electronic states (105 atoms): 20 s on 16 vCPUs (AMD EPYC).", "HSE06-D3(BJ) single point in our DFT code, with a search for lower electronic states (105 atoms): 239 s on 16 vCPUs (Intel Xeon 6975P-C).", "ωB97M-V single point in our DFT code, with a search for lower electronic states (105 atoms): 400 s on 16 vCPUs (AMD EPYC).", "rev-vdW-DF2 single points on 3 structures in our DFT code, with a search for lower electronic states (105 atoms): 286 s on 16 vCPUs (Intel Xeon).", "RPBE single points on 3 structures in our DFT code, with a search for lower electronic states (105 atoms): 122 s on 16 vCPUs (Intel Xeon).", "HSE06-D3(BJ) single points on 3 structures in our DFT code, with a search for lower electronic states (105 atoms): 1,012 s on 16 vCPUs (Intel Xeon).", "ωB97M-V single points on 3 structures in our DFT code, with a search for lower electronic states (105 atoms): 2,290 s on 16 vCPUs (Intel Xeon).", "r²SCAN+rVV10 force constants by finite differences in our DFT code, 4 runs (103 to 105 atoms): 379 to 714 s each on 16 vCPUs (AMD EPYC, Intel Xeon, Intel Xeon 6975P-C).", "r²SCAN+rVV10 force constants by finite differences in our DFT code (2 atoms): 46 s on 8 vCPUs (AMD EPYC).", "single points of a molecule or a capped cluster in HSE06-D3(BJ), ωB97M-V, r²SCAN+rVV10, in a triple-zeta basis, in our DFT code, 5 runs (2 to 16 atoms): 4 to 28 s each on 8 vCPUs (AMD EPYC, Intel Xeon).", "CCSD(T) of a molecule or a capped cluster in a triple-zeta basis, with MP2 in a quadruple-zeta one, in our DFT code, 4 runs (14 to 16 atoms): 43 to 102 s each on 16 vCPUs (AMD EPYC, Intel Xeon).", "CCSD(T) of a molecule or a capped cluster in a triple-zeta basis, with MP2 in a quadruple-zeta one, in our DFT code (2 atoms): 3 s on 8 vCPUs (AMD EPYC)."]}